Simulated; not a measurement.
{"formula": "BaMnBiF", "space_group": "P4/nmm", "property": "surface energy and band edges", "of": {"face": "(1 0 3)", "termination": "Ba, with MnBiF at 0.18 Å beneath it as cut"}, "method": {"name": "r²SCAN+rVV10 on a slab, with HSE06 for the band edges that are marked so", "program": "dft", "known_error": "Magnets with a gap are untested, and on ten faces of other crystals ionisation energies were on average 0.8 eV too low in r²SCAN and 0.4 eV off in HSE06, and up to 1.7 and 1.1 too low."}, "notes": ["The slab was started in the crystal's magnetic order, and no other was tried at the face.", "The moments are sizes, for each element's outermost atoms, however deep those lie. Each is within a sphere whose radius is about 0.4 of its atom's shortest bond, so a change in that bond at the face changes the value by that alone.", "The cut breaks 7.9 Ba–F (2.66 Å), 5.3 Ba–Bi (3.67 Å) and 2.6 Mn–Bi (2.83 Å) bonds per nm², besides 2.6 Mn–Mn (3.20 Å) contacts, for the two new faces together.", "The slab's atoms weren't shaken in DFT, so any distortion that orders the orbitals at the face may have been missed. In our tests with a U on six faces whose ions have a choice of orbitals, shaking lowered two surface energies, by 12 and 23%.", "The slab is bare and stoichiometric. A learned potential (PET-OMat) chose its cut and starting positions, from which r²SCAN+rVV10 relaxed it, with its middle held. A reconstruction may have been missed.", "The remaining notes are on the crystal's structure and ground state.", "Without spin–orbit coupling, the gap in r²SCAN+rVV10 of a compound of Pb, Bi or Po can be far wider than the real one, as it is in PbTe and Bi₂Te₃.", "With spin–orbit coupling a gap in r²SCAN+rVV10 is usually too narrow, so it needn't be nearer the real one than the gap without.", "r²SCAN+rVV10 can choose the wrong magnetic order, or give one to a crystal that really has none."], "caution": "Some of these results are doubtful; see the notes after them.", "structure": {"origin_choice": 2, "cell": {"a": 4.526, "c": 9.79}, "sites": [["Ba", "2c", 0.25, 0.25, 0.358], ["Mn", "2a", 0.75, 0.25, 0], ["Bi", "2c", 0.25, 0.25, 0.8259], ["F", "2b", 0.75, 0.25, 0.5]], "relaxed_in": "r²SCAN+rVV10", "starting_structure": "a calculated one from the Open Quantum Materials Database", "slab": {"atoms": 96, "thickness_A": 15.9, "surface_cell": {"a": 4.53, "b": 33.48, "gamma": 90.0}}}, "values": {"surface_energy_J_per_m2": 0.74, "ionisation_energy_eV": 3.45, "electron_affinity_eV": 2.42, "ionisation_energy_hse06_eV": 3.65, "electron_affinity_hse06_eV": 2.24, "gap_at_face_eV": 1.02, "tensile_surface_stress_averaged_over_directions_N_per_m": 0.0, "outer_atoms_move_out_from_slab_middle_A": {"Ba": -0.3}, "moment_within_spheres_of_topmost_atoms_μB": {"Mn": 4.3}, "their_moment_within_spheres_in_the_crystal_μB": {"Mn": 4.27}}, "ground_state": {"method": "r²SCAN+rVV10", "program": "dft", "energy_above_hull_meV_per_atom": 0, "magnetic_order": "antiferromagnetic"}, "notes_on_the_results": {"notes": ["Those differ slightly, which adds to the error of any difference between the runs, and can by itself fail a check.", "The values leave out spin–orbit coupling, which takes the crystal's gap from 1.02 to 0.74 eV, and can move both band edges."]}, "run_times": {"this_property": ["The learned potential PET-OMat, first guess at the structure, which DFT may not use (16 atoms): 7 s on 4 vCPUs (Intel Xeon).", "The learned potential PET-OMat, screening and relaxations of candidate slabs, 5 runs (at most 96 atoms): from 50 s (1 face) to 2.6 min (12 faces) on 16 vCPUs, summing to 6.2 min.", "r²SCAN+rVV10 single point, 15 runs (spin-polarised): from 12 s (16 atoms, 91 k-points) to 8.7 min (32 atoms, 144 k-points, cell with vacuum) on 16 vCPUs, summing to 31 min.", "r²SCAN+rVV10 single point (16 atoms, 50 k-points, spin-polarised): 10 s on 4 vCPUs (Intel Xeon).", "r²SCAN+rVV10 relaxation in a fixed cell, 6 runs (spin-polarised, cell with vacuum): from 68 s (48 atoms, 4 k-points, 5 steps) to 5.5 min (80 atoms, 10 k-points, 5 steps) on 16 vCPUs (Intel Xeon), summing to 19 min.", "r²SCAN+rVV10 single point with band energies, 3 runs (bands at 13 k-points, spin-polarised, cell with vacuum): from 4.2 min (80 atoms, 14 k-points) to 13 min (96 atoms, 7 k-points) on 16 vCPUs (Intel Xeon), summing to 22 min.", "r²SCAN+rVV10 single point with band energies (16 atoms, 36 k-points, bands at 1 k-point, spin-polarised): 10 s on 4 vCPUs (Intel Xeon).", "HSE06 single point, 4 runs (spin-polarised): from 27 s (16 atoms, 36 k-points) to 32 min (64 atoms, 4 k-points, cell with vacuum) on 16 vCPUs, summing to 49 min.", "PBEsol+U single point (16 atoms, 16 k-points, spin-polarised): 10 s on 4 vCPUs (Intel Xeon 6975P-C).", "HSE06 single point (16 atoms, 36 k-points, spin-polarised): 2.4 min on 16 vCPUs (AMD EPYC).", "Together these used 35 vCPU-hours.", "These runs were for 4 cuts of its faces together."]}}